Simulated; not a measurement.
{"formula": "PdCu2Ga3", "space_group": "Pmc2_1", "property": "orbital make-up of the electronic states", "method": {"name": "r²SCAN, with Löwdin's projections of the states", "program": "our DFT code", "known_error": "In our tests on 61 crystals, our DFT code and VASP agreed within 0.05 eV on a centre and 1 point on a share nine times in ten, but another choice of orbitals often changes a share by 10 to 60% of itself, and typically moves a centre by 0.1 eV, or by 0.3 for an early metal's d and 0.7 for a metal's p."}, "notes": ["Our DFT code projects the states on free atoms' orbitals, made orthogonal by Löwdin's method, and our own script averages over energy, so counts and shares are approximate.", "A shell's centre is the mean energy of the middle 80% of its filled states, over all its element's atoms, and its marks are the means around their 10% and 90% points. Its count includes its share of the bonds, so a formally empty shell has one too.", "Energies are from the Fermi level, and states are counted down to −12 eV, or −17 for Ga 4s and Ga 4p. A shell may have gaps between its marks, so its centre is a mean and needn't be a level. Weight in a distant band can pull a mark far out, and the centre too.", "Densities of states are of both spins, and are converged to about 5%, except beside narrow peaks and in dips. Those at the Fermi level are averaged over about 0.1 eV, so beside a steep edge they take in its tail.", "The rest of the states lies in shells that aren't named, such as most elements' outer s, or in no orbital, as between the atoms. Most metals' empty p shells aren't projected on, so their neighbours' counts and shares take in part of that weight."], "structure": {"cell": {"a": 3.944, "b": 8.359, "c": 5.164}, "sites": [["Pd", "2a", 0, 0.0933, 0], ["Cu", "2a", 0, 0.2359, 0.4821], ["Cu", "2b", 0.5, 0.4429, 0.548], ["Ga", "2a", 0, 0.4095, 0.867], ["Ga", "2b", 0.5, 0.0948, 0.667], ["Ga", "2b", 0.5, 0.2628, 0.1721]], "relaxed_in": "r²SCAN", "starting_structure": "a calculated one from the Alexandria database"}, "values": {"filled_shells": {"Pd 4d": {"electrons_per_atom": 9.3, "centre_eV": -3.76, "lower_mark_eV": -5.6, "upper_mark_eV": -2.0}, "Cu 3d": {"electrons_per_atom": 9.7, "centre_eV": -3.62, "lower_mark_eV": -4.8, "upper_mark_eV": -2.6}, "Ga 4s": {"electrons_per_atom": 1.2, "centre_eV": -6.61, "lower_mark_eV": -10.1, "upper_mark_eV": -1.4}, "Ga 4p": {"electrons_per_atom": 2.2, "centre_eV": -4.15, "lower_mark_eV": -8.7, "upper_mark_eV": -0.8}}, "states_at_the_fermi_level_per_eV_per_atom": 0.23, "mean_states_per_eV_per_atom_in_ranges_from_the_fermi_level": {"−1.5 to 0 eV": 0.34, "−0.3 to 0 eV": 0.26, "0 to 0.3 eV": 0.2, "0 to 1.5 eV": 0.25}, "shares_at_the_fermi_level_percent": {"Ga 4p": 51, "Ga 4s": 15, "Pd 4d": 13, "Cu 3d": 10, "the rest": 10}, "states_at_the_fermi_level_per_eV_per_atom_of_its_element": {"Pd 4d": 0.18, "Cu 3d": 0.072, "Ga 4s": 0.071, "Ga 4p": 0.24}}, "ground_state": {"method": "r²SCAN", "program": "our DFT code", "energy_above_hull_meV_per_atom": 54, "magnetic_order": "none"}, "notes_on_the_results": {"notes": ["Within 1.5 eV of the Fermi level the density of states, per eV and atom and averaged over about 0.1 eV, is highest (0.46) at −1.40 eV. Within 1.5 eV of the Fermi level it is lowest (0.20) at +0.20 eV."]}, "run_times": {"this_property": ["Our DFT code, r²SCAN single point with density of states (12 atoms, 315 k-points, 1,768-point k-mesh for the density of states): 41 s on 16 vCPUs (AMD EPYC)."]}}